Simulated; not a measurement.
{"formula": "RbNa2Sn2Cl7", "space_group": "Imm2", "property": "electric field gradients and quadrupole couplings", "method": {"name": "r²SCAN+rVV10", "program": "dft", "known_error": "In our tests on 74 crystals, 83 quadrupole couplings of various elements lay typically 10% from the measured ones, and within 25% four times in five, though small ones can be far off."}, "notes": ["The gradients are for atoms at rest. Vzz is the tensor's principal value of largest size. A coupling is the size of eQVzz/h, for the isotope's tabulated quadrupole moment Q (Stone, IAEA, INDC(NDS)-0833, 2021). A site's number counts its element's sites in the structure's order.", "Spin–orbit coupling is left out, which can move the gradients at and beside Sn. In our tests it moved some heavy elements' by next to nothing, and Bi's in Bi₂Se₃ by over half.", "The remaining notes are on the crystal's structure and ground state.", "The gap of a halide in r²SCAN+rVV10 is typically 25 to 35% too narrow, by our tests.", "With spin–orbit coupling a gap in r²SCAN+rVV10 is usually too narrow, so it needn't be nearer the real one than the gap without."], "caution": "The crystal's structure or ground state is in some doubt; see the notes after the results.", "structure": {"cell": {"a": 5.533, "b": 21.523, "c": 5.666}, "sites": [["Rb", "2a", 0, 0, 0], ["Na", "4d", 0, 0.2521, 0.4572], ["Sn", "4d", 0, 0.3763, 1], ["Cl", "2b", 0, 0.5, 1.0499], ["Cl", "4d", 0, 0.117, 0.4696], ["Cl", "4d", 0, 0.2419, 0.9489], ["Cl", "4d", 0, 0.388, 0.5508]], "relaxed_in": "r²SCAN+rVV10", "starting_structure": "a calculated one from the Alexandria database"}, "values": {"sites": {"Rb": {"Vzz_1e21_V_per_m2": 0.74, "asymmetry": 0.68, "isotope": "87Rb", "quadrupole_coupling_size_MHz": 2.4, "highest_NQR_line_MHz": 1.29}, "Na": {"Vzz_1e21_V_per_m2": 0.45, "asymmetry": 0.71, "isotope": "23Na", "quadrupole_coupling_size_MHz": 1.13, "highest_NQR_line_MHz": 0.613}, "Sn": {"Vzz_1e21_V_per_m2": -7.99, "asymmetry": 0.06}, "Cl1": {"Vzz_1e21_V_per_m2": 11.9, "asymmetry": 0.01, "Vzz_axis": "along b (towards a neighbouring Sn)", "isotope": "35Cl", "quadrupole_coupling_size_MHz": 23.5, "highest_NQR_line_MHz": 11.7}, "Cl2": {"Vzz_1e21_V_per_m2": 10.3, "asymmetry": 0.35, "Vzz_axis": "along a (towards a neighbouring Sn)", "isotope": "35Cl", "quadrupole_coupling_size_MHz": 20.4, "highest_NQR_line_MHz": 10.4}, "Cl3": {"Vzz_1e21_V_per_m2": 1.11, "asymmetry": 0.51, "Vzz_axis": "towards a neighbouring Sn", "isotope": "35Cl", "quadrupole_coupling_size_MHz": 2.18, "highest_NQR_line_MHz": 1.14}, "Cl4": {"Vzz_1e21_V_per_m2": 11.1, "asymmetry": 0.28, "Vzz_axis": "along c (towards a neighbouring Sn)", "isotope": "35Cl", "quadrupole_coupling_size_MHz": 21.8, "highest_NQR_line_MHz": 11.1}}}, "ground_state": {"method": "r²SCAN+rVV10", "program": "dft", "energy_above_hull_meV_per_atom": 59, "magnetic_order": "none"}, "notes_on_the_results": {"notes": ["By Löwdin's projections, Cl1's p orbital along the axis of Vzz holds 1.65 electrons, and the two across it 1.93 each on average; Cl2's p orbital along the axis of Vzz holds 1.68 electrons, and the two across it 1.93 each on average; Cl4's p orbital along the axis of Vzz holds 1.67 electrons, and the two across it 1.93 each on average. These counts move charge from anions to cations, so they compare only between sites with like neighbours, and to about 0.03 electron. In our tests such counts followed large changes of a gradient, but not always those of about 10%.", "The remaining notes are on the crystal's structure and ground state.", "The crystal's relaxation moved far from the starting structure."]}, "run_times": {"this_property": ["r²SCAN+rVV10 single point with electric field gradients (12 atoms, 147 k-points): 46 s on 4 vCPUs (Intel Xeon).", "r²SCAN+rVV10 single point (12 atoms, 147 k-points): 61 s on 4 vCPUs (Intel Xeon).", "Together these used 7.1 vCPU-minutes."]}}